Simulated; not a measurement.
{"reaction": "InH2(iBu) → InH2 + iBu", "what": "Loss of iBu from dihydrido(isobutyl)indium as a radical, in the gas", "ligands": {"iBu": "isobutyl"}, "about": "Each species is calculated as one uncharged molecule in vacuum, in its lowest form found, whatever its form in a real solid, liquid or vapour. Molecules are chosen to fill series, and some have never been made.", "series": ["Loss of iBu from MH2(iBu) as a radical, in the gas", "Loss of X from InH2X as a radical, in the gas", "Loss of iBu from In(iBu)Z2 as a radical, in the gas"], "method": {"program": "The DFT code, in Gaussian basis sets, with all electrons and scalar relativity (X2C).", "structures": "Shapes, conformers and spins were searched with the learned potential OrbMol-v2. The lowest few of each spin were then relaxed in PBE0-D3(BJ), which also gave the harmonic vibrations. That used x2c-TZVPPall on C and H, and the energies' basis on other atoms.", "energies": "Single points on those structures, each with a search for lower electronic states, in x2c-TZVPPall (quadruple zeta from K on) with added diffuse functions, and with no counterpoise correction. Open shells are unrestricted, and so is a singlet where that lowers it. Each species has the spin that is lowest in ωB97M-V, which is the main method. ωB97M(2) is a double hybrid.", "CCSD(T)": "On restricted Hartree–Fock orbitals, in x2c-TZVPPall, plus MP2's change on going to x2c-QZVPPall with added diffuse functions. Hf to Hg instead have cc-pwCVTZ-PP and cc-pwCVQZ-PP, with core potentials. The valence is correlated, with any shells just under it, and the rest is frozen. It isn't extrapolated to a complete basis.", "thermal_terms": "An ideal gas at 1 bar, of rigid rotors with PBE0-D3(BJ)'s unscaled harmonic vibrations. The entropy of modes under about 100 cm⁻¹ is damped by Grimme's formula. Only one conformer counts, so entropies and free energies of floppy molecules are rough. All the methods share these terms, and the spin–orbit shift.", "charges_and_bond_orders": "Intrinsic charges and spin populations come from the DFT code's own form of intrinsic atomic orbitals, and bond orders are Wiberg–Mayer indices in similar orbitals.", "spin_orbit_coupling": "Its shift is that of self-consistent two-component PBE0, in a triple-zeta basis with spin–orbit core potentials on heavy atoms. A light degenerate radical has its first-order lowering instead, and a free F, Cl or Br atom has its hydride's shift plus that lowering (an atom's from the DFT code's built-in PBE atom)."}, "check_against_measurements": "This reaction counts as unchecked, as the check had too few cases like it. On 36 measured main-group bond enthalpies (nearly all to H, halogens or alkyls, and none of them to Ga or In), ωB97M-V is off by a mean of 10 kJ/mol (3.1%), and passes the marks that were set beforehand.", "check_of_the_search": "Of 139 random reactions that were searched again, with 2.5 times the effort and other random starts, 0 of 263 species and 2 of 32 saddles came out over 4 kJ/mol lower. The largest fall in a barrier was 41 kJ/mol (13%). The reaction enthalpies moved by a mean of 0.1 kJ/mol (0.04%). That leaves out 1 whose repeat hadn't ended.", "products_less_reactants": {"enthalpy_at_298_K_kJ_per_mol": {"ωB97M-V": 257.8, "PBE0-D3(BJ)": 244.3, "r²SCAN-D4": 227.6, "ωB97M(2)": 260.8, "CCSD(T)": 258.4}, "agreement": "The 5 values agree on its sign. They span 33 kJ/mol, or 13% of ωB97M-V's.", "its_parts_kJ_per_mol": {"ωB97M-V electronic energy": 271.6, "spin–orbit shift": -0.1, "PBE0-D3(BJ) zero-point energy": -17.7, "heating to 298 K": 4.0}, "PBE0-D3(BJ)_entropy_at_298_K_J_per_mol_K": 173, "ωB97M-V_Gibbs_energy_at_1_bar_kJ_per_mol": {"298 K": 206, "500 K": 170, "700 K": 134}, "D3(BJ)_dispersion's_part_of_PBE0's_value_kJ_per_mol": 9.9}, "the_broken_bond_in_PBE0-D3(BJ)": {"ligand": "iBu", "distances_Å": {"In–C": 2.17}, "bond_order": 0.87, "relaxed_force_constant_N_per_m": 180, "ligand's_intrinsic_charge_e": -0.27, "ligand's_Bader_charge_e": -0.37, "electronic_energy_to_part_the_unrelaxed_fragments_kJ_per_mol": 292, "their_relaxation_afterwards_kJ_per_mol": {"the rest": -1, "the ligand": -34}}, "ceilings_on_the_rate": {"method": "A rough ceiling, as no path was searched: the equilibrium constant, times the rate at which the two products would rejoin if every collision of hard spheres 5 Å across did so, and at most kT/h. A barrier to rejoining, a change of spin or the need to line up makes the real rate lower, perhaps by powers of ten. It's the forward rate alone, in the high-pressure limit, so a small molecule at a reactor's pressure can be far slower, and a surface far faster. The rates aren't checked against measurements, and an error of 10 kJ/mol changes one 8-fold at 300 °C. The methods share their entropies, whose error can be tenfold too, and isn't in the spread.", "200 °C": {"log10_of_the_rate_per_s": {"ωB97M-V": -9.5, "PBE0-D3(BJ)": -8.0, "r²SCAN-D4": -6.2, "ωB97M(2)": -9.9, "CCSD(T)": -9.6}, "spread_across_methods_in_powers_of_ten": 3.7, "in_ωB97M-V": {"set_by": "the products' parting", "ΔH_kJ_per_mol": 257, "log10_of_the_prefactor_of_exp(−ΔH/RT)_per_s": 18.9}}, "300 °C": {"log10_of_the_rate_per_s": {"ωB97M-V": -4.6, "PBE0-D3(BJ)": -3.3, "r²SCAN-D4": -1.8, "ωB97M(2)": -4.8, "CCSD(T)": -4.6}, "spread_across_methods_in_powers_of_ten": 3.0, "in_ωB97M-V": {"set_by": "the products' parting", "ΔH_kJ_per_mol": 257, "log10_of_the_prefactor_of_exp(−ΔH/RT)_per_s": 18.8}}, "400 °C": {"log10_of_the_rate_per_s": {"ωB97M-V": -1.1, "PBE0-D3(BJ)": 0.0, "r²SCAN-D4": 1.3, "ωB97M(2)": -1.3, "CCSD(T)": -1.1}, "spread_across_methods_in_powers_of_ten": 2.6, "in_ωB97M-V": {"set_by": "the products' parting", "ΔH_kJ_per_mol": 256, "log10_of_the_prefactor_of_exp(−ΔH/RT)_per_s": 18.8}}}, "species": [{"species": "InH2(iBu)", "name": "dihydrido(isobutyl)indium", "formula": "C4H11In", "spin": "singlet", "starts_relaxed": {"by the learned potential": 32, "by DFT, until clearly higher": 3}, "in_PBE0-D3(BJ)": {"bonds_to_the_centre": [{"ligand": "H", "count": 2, "distances_Å": {"In–H": 1.733}, "bond_order": 0.92, "relaxed_force_constant_N_per_m": 181, "ligand's_intrinsic_charge_e": -0.19}, {"ligand": "iBu", "count": 1, "distances_Å": {"In–C": 2.17}, "bond_order": 0.87, "relaxed_force_constant_N_per_m": 180, "ligand's_intrinsic_charge_e": -0.27}], "angles_degrees": {"C–In–H": [118, 124], "H–In–H": [118]}, "centre's_charge_e": {"intrinsic": 0.64, "Bader": 1.13}, "dipole_moment_D": 1.1, "highest_filled_level_eV": -7.09, "orbital_gap_eV": 5.59, "zero_point_energy_kJ_per_mol": 347.3, "entropy_at_298_K_J_per_mol_K": 375, "strongest_harmonic_infrared_bands_[cm⁻¹,km/mol]": [[458, 76], [613, 207], [1774, 338], [1782, 179], [3100, 75]], "atoms_Å": "In 0.000 0.000 0.000; H 0.401 -1.667 0.252; H -1.428 0.371 -0.914; C 3.437 0.519 0.712; C 2.435 1.287 1.560; C 2.090 0.513 2.823; C 1.186 1.648 0.764; H 3.700 1.074 -0.192; H 4.358 0.320 1.264; H 3.024 -0.448 0.405; H 2.918 2.223 1.871; H 1.381 1.064 3.446; H 1.640 -0.454 2.574; H 2.980 0.313 3.424; H 1.444 2.263 -0.104; H 0.505 2.258 1.367"}}, {"species": "InH2", "name": "indium dihydride", "formula": "H2In", "spin": "doublet", "⟨S²⟩_in_ωB97M-V": 0.753, "starts_relaxed": {"by the learned potential": 8, "by DFT, until clearly higher": 3}, "in_PBE0-D3(BJ)": {"bonds_to_the_centre": [{"ligand": "H", "count": 2, "distances_Å": {"In–H": 1.758}, "bond_order": 0.94, "relaxed_force_constant_N_per_m": 160, "ligand's_intrinsic_charge_e": -0.17}], "angles_degrees": {"H–In–H": [121]}, "centre's_charge_e": {"intrinsic": 0.35, "Bader": 0.72}, "centre's_intrinsic_spin_population": 0.8, "dipole_moment_D": 0.42, "highest_filled_level_eV": -5.42, "orbital_gap_eV": 2.86, "zero_point_energy_kJ_per_mol": 23.4, "entropy_at_298_K_J_per_mol_K": 234, "strongest_harmonic_infrared_bands_[cm⁻¹,km/mol]": [[605, 144], [1625, 130], [1686, 473]], "atoms_Å": "In 0.000 0.000 0.000; H 0.752 0.451 -1.524; H 0.871 -0.969 1.181"}}, {"species": "iBu", "name": "isobutyl radical", "formula": "C4H9", "smiles": "[CH2]C(C)C", "spin": "doublet", "⟨S²⟩_in_ωB97M-V": 0.753}], "run_times": ["search over shapes, conformers and spins, with the learned potential OrbMol-v2, 3 runs (3 to 16 atoms): 9 to 86 s each on 4 vCPUs (AMD EPYC).", "PBE0-D3(BJ) relaxations and vibrations, in the DFT code (16 atoms): 201 s on 8 vCPUs (AMD EPYC).", "single points in four functionals, with PBE0's charges and bond orders, in the DFT code (16 atoms): 98 s on 8 vCPUs (AMD EPYC).", "PBE0-D3(BJ) relaxations and vibrations, in the DFT code, 2 runs (3 to 13 atoms): 43 to 54 s each on 4 vCPUs (AMD EPYC).", "single points in four functionals, with PBE0's charges and bond orders, in the DFT code, 2 runs (3 to 13 atoms): 19 to 35 s each on 4 vCPUs (AMD EPYC).", "PBE0 single points without and with spin–orbit coupling, in the DFT code, 3 runs (3 to 16 atoms): 9 to 27 s each on 4 vCPUs (AMD EPYC).", "CCSD(T) in a triple-zeta basis, and MP2 in a quadruple-zeta one, in the DFT code (16 atoms): 88 s on 16 vCPUs (AMD EPYC).", "CCSD(T) in a triple-zeta basis, and MP2 in a quadruple-zeta one, in the DFT code (3 atoms): 17 s on 4 vCPUs (AMD EPYC).", "CCSD(T) in a triple-zeta basis, and MP2 in a quadruple-zeta one, in the DFT code (13 atoms): 80 s on 8 vCPUs (AMD EPYC).", "PBE0-D3(BJ) single points of the two unrelaxed fragments, in the DFT code (3 atoms): 8 s on 4 vCPUs (AMD EPYC)."]}